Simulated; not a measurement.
{"material": "Si₀.₇₅Ge₀.₂₅/Si₀.₉₃₇₅Ge₀.₀₆₂₅ on Si(001)", "family": "junctions of silicon, germanium and tin", "design": {"substrate": "Si", "face": "001", "first": "Si0.75Ge0.25", "second": "Si0.9375Ge0.0625"}, "junction": "Si₀.₇₅Ge₀.₂₅/Si₀.₉₃₇₅Ge₀.₀₆₂₅ on Si(001)", "substrate": "Si", "face": "001", "method": "VASP. Each layer is strained to the substrate's lattice and relaxed in r²SCAN+rVV10. Its band edges are HSE06's, plus the shift that spin–orbit coupling gives the valence edge in r²SCAN. A superlattice of the two, relaxed in r²SCAN, lines them up. An alloy's conduction edge is the centre of its lowest unfolded valley. Its valence edge comes from the centre of its cell's three top levels, split again by the standard three-band formula, with its parents' calculated splitting under this strain and the cell's own strength of spin–orbit coupling.", "check_against_measurements": {"summary": "Against 19 measured junctions on (001), the barrier for holes missed by 0.10 eV on average, which passed narrowly. Most were measured by only one laboratory each, 17 have pure silicon as one side, and only three differ in tin, by up to 10%. The four barriers for electrons all join silicon to alloys with at most 35% germanium, so those in germanium-rich or tin alloys are unchecked, as are junctions of germanium with its tin alloys, the (110) face and the gaps.", "properties": {"barrier for holes": {"bar": "met", "least_change_taken_as_resolved": "0.2 eV"}, "barrier for electrons": {"bar": "missed, with only four measured junctions against the six needed, though those were 0.05 eV off on average", "least_change_taken_as_resolved": "0.2 eV"}}}, "limits": "The atoms are at rest and the interfaces abrupt. Each layer is taken as coherent and uniform, whether or not it could be grown so. This method's gaps are mostly too small, by up to about 0.3 eV in cubic III–V compounds, 0.5 in cubic II–VI ones and 0.9 in ZnO, so it can close a narrow gap that is really open. Against the centre of the top levels in cells of 256 atoms, in r²SCAN without spin–orbit coupling, an alloy's valence edge was mostly within 0.04 eV, but up to 0.12 too low in alloys of very unlike anions, whose highest, partly localised level lay up to 0.18 above it. The small cell also mixes the valleys, so the conduction edge can lie 0.3 eV above the cell's lowest level, and is then uncertain by about 0.1.", "definition": "A barrier is the step in energy that a carrier meets in passing from the first layer into the second, as the mean of the superlattice's two interfaces. For electrons it is the second layer's conduction edge less the first's, and for holes the first layer's valence edge less the second's.", "barriers_eV": {"HSE06": {"electrons": -0.061, "holes": 0.181}, "HSE06 with spin–orbit coupling": {"electrons": -0.061, "holes": 0.199}}, "alignment_as_calculated": "of type II, with electrons in the second layer and holes in the first, whose edges lie 0.87 eV apart, though its smaller barrier is near enough to zero for the method's error to change the type", "first_layer": {"material": "Si0.75Ge0.25", "cell": "one special quasirandom structure of 32 atoms", "unstrained_a_by_Vegards_law_A": 5.486, "mean_strain_in_plane_percent": -0.98, "strain_along_growth_axis_percent": 0.56, "mean_tensile_stress_in_plane_GPa": -1.6, "mean_bond_lengths_A": {"Ge–Ge": 2.42, "Si–Ge": 2.38, "Si–Si": 2.348}, "band_gap_eV": {"HSE06": 0.975, "HSE06 with spin–orbit coupling": 0.935}, "HSE06_valleys_above_conduction_edge_eV": {"Δ": [0.0, 0.0, 0.12], "X": [0.1, 0.12, 0.21], "L": [0.86, 0.87, 0.86, 0.87], "Γ": [2.13]}, "splitting_of_top_two_valence_bands_from_its_parents_under_this_strain_eV": 0.054, "small_cells_own_highest_level_above_the_valence_edge_eV": -0.001, "structure_before_relaxing": {"cell_A": [[7.682, 0.0, 0.0], [0.0, 7.682, 0.0], [0.0, 0.0, 11.074]], "symbols": ["Si", "Si", "Si", "Ge", "Ge", "Si", "Si", "Si", "Si", "Si", "Si", "Si", "Ge", "Si", "Ge", "Si", "Si", "Si", "Si", "Si", "Ge", "Si", "Si", "Si", "Si", "Ge", "Ge", "Si", "Si", "Ge", "Si", "Si"], "positions_A": [[0.0, 0.0, 0.692], [1.92, 0.0, 2.076], [1.92, 1.92, 3.461], [0.0, 1.92, 4.845], [0.0, 0.0, 6.229], [1.92, 0.0, 7.614], [1.92, 1.92, 8.998], [0.0, 1.92, 10.382], [0.0, 3.841, 0.692], [1.92, 3.841, 2.076], [1.92, 5.762, 3.461], [0.0, 5.762, 4.845], [0.0, 3.841, 6.229], [1.92, 3.841, 7.614], [1.92, 5.762, 8.998], [0.0, 5.762, 10.382], [3.841, 0.0, 0.692], [5.762, 0.0, 2.076], [5.762, 1.92, 3.461], [3.841, 1.92, 4.845], [3.841, 0.0, 6.229], [5.762, 0.0, 7.614], [5.762, 1.92, 8.998], [3.841, 1.92, 10.382], [3.841, 3.841, 0.692], [5.762, 3.841, 2.076], [5.762, 5.762, 3.461], [3.841, 5.762, 4.845], [3.841, 3.841, 6.229], [5.762, 3.841, 7.614], [5.762, 5.762, 8.998], [3.841, 5.762, 10.382]]}, "structure_after_relaxing": {"cell_A": [[7.682, 0.0, 0.0], [0.0, 7.682, 0.0], [0.0, 0.0, 11.033]], "symbols": ["Si", "Si", "Si", "Ge", "Ge", "Si", "Si", "Si", "Si", "Si", "Si", "Si", "Ge", "Si", "Ge", "Si", "Si", "Si", "Si", "Si", "Ge", "Si", "Si", "Si", "Si", "Ge", "Ge", "Si", "Si", "Ge", "Si", "Si"], "positions_A": [[0.004, 0.008, 0.696], [1.928, -0.003, 2.059], [1.948, 1.92, 3.406], [0.002, 1.912, 4.779], [0.003, -0.018, 6.235], [1.925, 0.024, 7.614], [1.925, 1.92, 8.973], [0.011, 1.918, 10.343], [0.024, 3.835, 0.669], [1.924, 3.845, 2.053], [1.925, 5.763, 3.429], [0.031, 5.769, 4.81], [0.024, 3.858, 6.206], [1.948, 3.817, 7.593], [1.928, 5.762, 8.978], [-0.015, 5.765, 10.369], [3.837, 0.003, 0.69], [5.754, 0.023, 2.045], [5.732, 1.9, 3.431], [3.836, 1.936, 4.802], [3.838, 0.006, 6.212], [5.757, -0.003, 7.631], [5.759, 1.901, 8.999], [3.832, 1.914, 10.348], [3.818, 3.839, 0.665], [5.759, 3.816, 2.037], [5.758, 5.783, 3.456], [3.81, 5.745, 4.829], [3.817, 3.833, 6.185], [5.732, 3.844, 7.61], [5.755, 5.782, 9.005], [3.857, 5.769, 10.373]]}}, "second_layer": {"material": "Si0.9375Ge0.0625", "cell": "one special quasirandom structure of 32 atoms", "unstrained_a_by_Vegards_law_A": 5.445, "mean_strain_in_plane_percent": -0.24, "strain_along_growth_axis_percent": 0.15, "mean_tensile_stress_in_plane_GPa": -0.4, "mean_bond_lengths_A": {"Si–Ge": 2.383, "Si–Si": 2.351}, "band_gap_eV": {"HSE06": 1.095, "HSE06 with spin–orbit coupling": 1.073}, "HSE06_valleys_above_conduction_edge_eV": {"Δ": [0.0, 0.0, 0.03], "X": [0.13, 0.11, 0.15], "L": [1.04, 1.04, 1.04, 1.04], "Γ": [2.16]}, "splitting_of_top_two_valence_bands_from_its_parents_under_this_strain_eV": 0.018, "small_cells_own_highest_level_above_the_valence_edge_eV": -0.0, "structure_before_relaxing": {"cell_A": [[7.682, 0.0, 0.0], [0.0, 7.682, 0.0], [0.0, 0.0, 10.914]], "symbols": ["Si", "Si", "Si", "Si", "Si", "Si", "Si", "Si", "Si", "Si", "Si", "Si", "Si", "Si", "Si", "Si", "Si", "Si", "Si", "Si", "Si", "Ge", "Si", "Si", "Si", "Si", "Si", "Si", "Si", "Si", "Si", "Ge"], "positions_A": [[0.0, 0.0, 0.682], [1.92, 0.0, 2.046], [1.92, 1.92, 3.411], [0.0, 1.92, 4.775], [0.0, 0.0, 6.139], [1.92, 0.0, 7.504], [1.92, 1.92, 8.868], [0.0, 1.92, 10.232], [0.0, 3.841, 0.682], [1.92, 3.841, 2.046], [1.92, 5.762, 3.411], [0.0, 5.762, 4.775], [0.0, 3.841, 6.139], [1.92, 3.841, 7.504], [1.92, 5.762, 8.868], [0.0, 5.762, 10.232], [3.841, 0.0, 0.682], [5.762, 0.0, 2.046], [5.762, 1.92, 3.411], [3.841, 1.92, 4.775], [3.841, 0.0, 6.139], [5.762, 0.0, 7.504], [5.762, 1.92, 8.868], [3.841, 1.92, 10.232], [3.841, 3.841, 0.682], [5.762, 3.841, 2.046], [5.762, 5.762, 3.411], [3.841, 5.762, 4.775], [3.841, 3.841, 6.139], [5.762, 3.841, 7.504], [5.762, 5.762, 8.868], [3.841, 5.762, 10.232]]}, "structure_after_relaxing": {"cell_A": [[7.682, 0.0, 0.0], [0.0, 7.682, 0.0], [0.0, 0.0, 10.907]], "symbols": ["Si", "Si", "Si", "Si", "Si", "Si", "Si", "Si", "Si", "Si", "Si", "Si", "Si", "Si", "Si", "Si", "Si", "Si", "Si", "Si", "Si", "Ge", "Si", "Si", "Si", "Si", "Si", "Si", "Si", "Si", "Si", "Ge"], "positions_A": [[-0.0, 0.001, 0.68], [1.917, 0.004, 2.049], [1.917, 1.924, 3.408], [0.003, 1.924, 4.767], [0.023, 0.004, 6.111], [1.917, 0.003, 7.493], [1.92, 1.921, 8.862], [0.003, 1.924, 10.229], [0.004, 3.84, 0.685], [1.917, 3.838, 2.049], [1.921, 5.758, 3.403], [0.003, 5.758, 4.766], [0.001, 3.837, 6.131], [1.917, 3.838, 7.494], [1.898, 5.761, 8.842], [0.004, 5.758, 10.229], [3.841, 0.023, 0.701], [5.765, 0.004, 2.05], [5.765, 1.92, 3.414], [3.837, 1.924, 4.768], [3.817, -0.0, 6.116], [5.765, 0.003, 7.493], [5.762, 1.943, 8.881], [3.838, 1.924, 10.23], [3.838, 3.818, 0.706], [5.765, 3.838, 2.05], [5.761, 5.762, 3.408], [3.837, 5.758, 4.767], [3.84, 3.841, 6.136], [5.765, 3.837, 7.495], [5.785, 5.738, 8.862], [3.838, 5.758, 10.23]]}}, "superlattice_before_relaxing": {"cell_A": [[7.682, 0.0, 0.0], [0.0, 7.682, 0.0], [0.0, 0.0, 32.91]], "symbols": ["Si", "Si", "Si", "Ge", "Ge", "Si", "Si", "Si", "Si", "Si", "Si", "Si", "Ge", "Si", "Ge", "Si", "Si", "Si", "Si", "Si", "Ge", "Si", "Si", "Si", "Si", "Ge", "Ge", "Si", "Si", "Ge", "Si", "Si", "Si", "Si", "Si", "Ge", "Si", "Si", "Si", "Si", "Si", "Si", "Si", "Si", "Si", "Ge", "Ge", "Si", "Si", "Si", "Si", "Si", "Si", "Si", "Si", "Si", "Si", "Si", "Si", "Si", "Si", "Si", "Si", "Si", "Si", "Si", "Si", "Si", "Si", "Ge", "Si", "Si", "Si", "Si", "Si", "Si", "Si", "Si", "Si", "Ge", "Si", "Si", "Si", "Si", "Si", "Si", "Si", "Si", "Si", "Si", "Si", "Si", "Si", "Si", "Si", "Si"], "positions_A": [[0.004, 0.008, 0.696], [1.928, 7.679, 2.059], [1.948, 1.92, 3.406], [0.002, 1.912, 4.779], [0.003, 7.664, 6.235], [1.925, 0.024, 7.614], [1.925, 1.92, 8.973], [0.011, 1.918, 10.343], [0.024, 3.835, 0.669], [1.924, 3.845, 2.053], [1.925, 5.763, 3.429], [0.031, 5.769, 4.81], [0.024, 3.858, 6.206], [1.948, 3.817, 7.593], [1.928, 5.762, 8.978], [7.667, 5.765, 10.369], [3.837, 0.003, 0.69], [5.754, 0.023, 2.045], [5.732, 1.9, 3.431], [3.836, 1.936, 4.802], [3.838, 0.006, 6.212], [5.757, 7.679, 7.631], [5.759, 1.901, 8.999], [3.832, 1.914, 10.348], [3.818, 3.839, 0.665], [5.759, 3.816, 2.037], [5.758, 5.783, 3.456], [3.81, 5.745, 4.829], [3.817, 3.833, 6.185], [5.732, 3.844, 7.61], [5.755, 5.782, 9.005], [3.857, 5.769, 10.373], [0.004, 0.008, 11.729], [1.928, 7.679, 13.092], [1.948, 1.92, 14.44], [0.002, 1.912, 15.812], [0.024, 3.835, 11.703], [1.924, 3.845, 13.086], [1.925, 5.763, 14.462], [0.031, 5.769, 15.843], [3.837, 0.003, 11.723], [5.754, 0.023, 13.078], [5.732, 1.9, 14.464], [3.836, 1.936, 15.835], [3.818, 3.839, 11.698], [5.759, 3.816, 13.07], [5.758, 5.783, 14.489], [3.81, 5.745, 15.862], [7.682, 0.001, 17.23], [1.917, 0.004, 18.599], [1.917, 1.924, 19.958], [0.003, 1.924, 21.317], [0.023, 0.004, 22.661], [1.917, 0.003, 24.043], [1.92, 1.921, 25.411], [0.003, 1.924, 26.779], [0.004, 3.84, 17.235], [1.917, 3.838, 18.599], [1.921, 5.758, 19.952], [0.003, 5.758, 21.316], [0.001, 3.837, 22.681], [1.917, 3.838, 24.044], [1.898, 5.761, 25.392], [0.004, 5.758, 26.778], [3.841, 0.023, 17.25], [5.765, 0.004, 18.599], [5.765, 1.92, 19.963], [3.837, 1.924, 21.317], [3.817, 7.682, 22.666], [5.765, 0.003, 24.043], [5.762, 1.943, 25.431], [3.838, 1.924, 26.78], [3.838, 3.818, 17.255], [5.765, 3.838, 18.6], [5.761, 5.762, 19.958], [3.837, 5.758, 21.317], [3.84, 3.841, 22.686], [5.765, 3.837, 24.044], [5.785, 5.738, 25.411], [3.838, 5.758, 26.78], [7.682, 0.001, 28.137], [1.917, 0.004, 29.505], [1.917, 1.924, 30.865], [0.003, 1.924, 32.224], [0.004, 3.84, 28.142], [1.917, 3.838, 29.505], [1.921, 5.758, 30.859], [0.003, 5.758, 32.223], [3.841, 0.023, 28.157], [5.765, 0.004, 29.506], [5.765, 1.92, 30.87], [3.837, 1.924, 32.224], [3.838, 3.818, 28.162], [5.765, 3.838, 29.506], [5.761, 5.762, 30.865], [3.837, 5.758, 32.223]]}, "superlattice_after_relaxing": {"cell_A": [[7.682, 0.0, 0.0], [0.0, 7.682, 0.0], [0.0, 0.0, 32.91]], "symbols": ["Si", "Si", "Si", "Ge", "Ge", "Si", "Si", "Si", "Si", "Si", "Si", "Si", "Ge", "Si", "Ge", "Si", "Si", "Si", "Si", "Si", "Ge", "Si", "Si", "Si", "Si", "Ge", "Ge", "Si", "Si", "Ge", "Si", "Si", "Si", "Si", "Si", "Ge", "Si", "Si", "Si", "Si", "Si", "Si", "Si", "Si", "Si", "Ge", "Ge", "Si", "Si", "Si", "Si", "Si", "Si", "Si", "Si", "Si", "Si", "Si", "Si", "Si", "Si", "Si", "Si", "Si", "Si", "Si", "Si", "Si", "Si", "Ge", "Si", "Si", "Si", "Si", "Si", "Si", "Si", "Si", "Si", "Ge", "Si", "Si", "Si", "Si", "Si", "Si", "Si", "Si", "Si", "Si", "Si", "Si", "Si", "Si", "Si", "Si"], "positions_A": [[0.002, 0.001, 0.699], [1.932, 7.677, 2.052], [1.951, 1.919, 3.401], [0.0, 1.912, 4.771], [0.002, 7.666, 6.238], [1.926, 0.025, 7.62], [1.926, 1.921, 8.981], [0.012, 1.919, 10.351], [0.031, 3.842, 0.666], [1.927, 3.847, 2.052], [1.927, 5.764, 3.429], [0.032, 5.771, 4.809], [0.025, 3.858, 6.206], [1.949, 3.815, 7.597], [1.929, 5.761, 8.986], [7.667, 5.764, 10.378], [3.837, -0.003, 0.672], [5.749, 0.016, 2.039], [5.729, 1.902, 3.417], [3.838, 1.937, 4.799], [3.839, 0.008, 6.216], [5.756, 7.68, 7.639], [5.758, 1.901, 9.009], [3.831, 1.914, 10.36], [3.81, 3.846, 0.651], [5.756, 3.825, 2.024], [5.755, 5.783, 3.458], [3.809, 5.745, 4.833], [3.817, 3.832, 6.188], [5.731, 3.844, 7.617], [5.754, 5.782, 9.016], [3.857, 5.77, 10.387], [0.006, 0.009, 11.734], [1.921, 7.679, 13.108], [1.943, 1.921, 14.456], [0.006, 1.915, 15.854], [0.024, 3.834, 11.715], [1.924, 3.844, 13.1], [1.92, 5.761, 14.476], [0.029, 5.765, 15.873], [3.835, 0.005, 11.74], [5.761, 0.026, 13.084], [5.739, 1.893, 14.484], [3.834, 1.914, 15.849], [3.818, 3.838, 11.712], [5.759, 3.813, 13.089], [5.763, 5.79, 14.497], [3.813, 5.766, 15.867], [7.694, -0.022, 17.25], [1.927, -0.001, 18.605], [1.924, 1.929, 19.947], [0.001, 1.925, 21.296], [0.023, 0.005, 22.646], [1.916, 0.005, 24.034], [1.919, 1.921, 25.407], [0.003, 1.926, 26.775], [0.003, 3.862, 17.237], [1.927, 3.841, 18.582], [1.927, 5.752, 19.951], [0.003, 5.756, 21.305], [-0.001, 3.835, 22.669], [1.916, 3.836, 24.035], [1.896, 5.761, 25.384], [0.003, 5.756, 26.773], [3.83, 0.001, 17.224], [5.756, -0.006, 18.584], [5.759, 1.92, 19.94], [3.84, 1.925, 21.309], [3.818, 7.683, 22.659], [5.766, 0.004, 24.036], [5.762, 1.945, 25.428], [3.837, 1.926, 26.778], [3.839, 3.839, 17.211], [5.756, 3.846, 18.583], [5.755, 5.761, 19.953], [3.838, 5.756, 21.317], [3.842, 3.839, 22.682], [5.766, 3.836, 24.038], [5.786, 5.736, 25.405], [3.838, 5.756, 26.776], [7.678, 0.001, 28.128], [1.914, 0.003, 29.49], [1.913, 1.911, 30.861], [0.009, 1.913, 32.235], [0.005, 3.84, 28.141], [1.913, 3.838, 29.515], [1.916, 5.772, 30.857], [0.004, 5.77, 32.23], [3.844, 0.024, 28.153], [5.767, 0.005, 29.506], [5.769, 1.92, 30.876], [3.831, 1.916, 32.218], [3.836, 3.817, 28.167], [5.768, 3.836, 29.508], [5.765, 5.762, 30.863], [3.837, 5.767, 32.212]]}, "run_times": ["r²SCAN+rVV10 relaxation of a strained layer in VASP, 2 runs (32 atoms): 777 to 1,002 s each on 16 vCPUs (AMD EPYC, Intel Xeon).", "r²SCAN and HSE06 levels of a strained layer in VASP, 2 runs (32 atoms): 437 to 1,385 s each on 16 vCPUs (AMD EPYC).", "r²SCAN levels of a strained layer, without and with spin–orbit coupling, in VASP, 2 runs (32 atoms): 232 to 451 s each on 16 vCPUs (AMD EPYC, Intel Xeon).", "r²SCAN relaxation of the superlattice in VASP (96 atoms): 1,472 s on 60 vCPUs (AMD EPYC)."]}